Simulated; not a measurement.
{"formula": "Li8N2Se", "space_group": "I4_1md", "property": "point defect", "of": {"defect": "interstitial H"}, "method": {"name": "r²SCAN supercell at one k-point, searched from several starting structures in PBEsol, corrected for its size, and set against HSE06's band edges", "program": "VASP 6.6.1, with our DFT code for the band edges and the permittivity, and pydefect 0.10.1 for the correction", "known_error": "Hydrogen's levels were 0.07 eV from measured ones on average in eight semiconductors, though in wide gaps it came out deep where a shallow state is also seen; formation energies were 0.5 eV off for Schottky and Frenkel pairs, nearly all in halides, and a like calculation of neutral oxygen vacancies was 0.8 eV off."}, "notes": ["Charges from +1 to −1 were calculated, in a supercell of 88 atoms whose images lie 9.9 Å apart. There, at one mean-value k-point, away from Γ, VASP relaxed eleven defect structures with PBEsol, and then, with r²SCAN, the best at each charge that the defect held. A relaxation stops, often at its first step in the second functional, once it is predicted to gain under 4 meV more in the first or 8 meV in the second, and that gain is counted. One that runs out of steps may have up to 50 meV left. The size correction (after Kumagai and Oba) uses a static permittivity of 18.5 to 18.6 by axis.", "Aligned by the mean electrostatic potential, HSE06's valence-band top lies 0.59 eV below r²SCAN's, and its conduction-band bottom 0.12 eV below r²SCAN's, whose gap is 2.53 eV with the supercell's settings. Unless it is said below, a deep level stays put while those edges move, so its depth changes by that edge's shift.", "Only its likeliest places were calculated, so a lower one may have been missed. Only the nearest neighbours are listed, so longer bonds may be left out. HSE06 often makes so wide a gap too narrow, by a few tenths of an eV or, in the widest, by over 2 eV, so levels may lie further from one edge or both than is given, and one just inside the true gap may be missed. The edges' error also passes into the formation energies of charged states, and of those with a shallow or localised carrier.", "The remaining notes are on the crystal's structure and ground state.", "The gap in r²SCAN is typically 20 to 30% too narrow, by our tests."], "values": {"host_band_gap_eV": 3.0, "stable_charges": [1, -1], "transition_levels": [{"charges": "+1/-1", "above_valence_band_eV": 2.35, "below_conduction_band_eV": 0.65}], "formation_energy_with_fermi_level_at_valence_band_top_eV": {"+1": -1.25, "-1": 3.46}, "formation_energy_with_fermi_level_in_mid_gap_eV": 0.25, "growth_for_these_energies": {"favours_the_defect": "most", "chemical_potentials_from_elements_at_0_K_eV": {"H": -0.73}, "in_equilibrium_with": ["solid Li₂Se from the Materials Project", "solid Li₂NH from the Materials Project", "solid Li₄NH from the Materials Project"]}}, "structure": {"cell": {"a": 7.02, "c": 9.897}, "sites": [["Li", "4a", 0, 0, 0], ["Li", "4a", 0, 0, 0.4229], ["Li", "8b", 0, 0.1533, 0.1935], ["Li", "16c", 0.1881, 0.2353, 0.5584], ["N", "8b", 0, 0.2685, 0.3841], ["Se", "4a", 0, 0, 0.7349]], "relaxed_in": "r²SCAN", "starting_structure": "a calculated one from the Materials Project"}, "ground_state": {"method": "r²SCAN", "program": "our DFT code", "energy_above_hull_meV_per_atom": 0, "magnetic_order": "none"}, "notes_on_the_results": {"notes": ["The level (+1/−1) takes more than one electron at once (negative U), and there the charge 0 lies 0.63 eV higher by a hydrogen-like estimate.", "At a charge of +1, it has 1 N at 1.05 Å, and 2 Li atoms have moved 0.8 to 1.0 Å off their sites. At a charge of −1, it has 3 Li at 1.70 to 2.00 Å.", "From H₂ gas at 1000 K and 1 bar, whatever else that would form, H⁺ costs −1.27 eV with the Fermi level at the valence-band top.", "H₂ and N₂ are taken as no richer than at 1000 K and 1 bar, and all else is at 0 K. With the Fermi level less than 1.25 eV above the valence-band top its energy is below zero, so it would form until it had pushed the Fermi level back."]}, "run_times": {"this_property": ["Our DFT code, r²SCAN single point (22 atoms, 75 k-points): 10 s on 4 vCPUs (Intel Xeon).", "Our DFT code, HSE06 single point with band energies (22 atoms, 75 k-points, bands at 4 k-points): 1.8 min on 16 vCPUs (Intel Xeon).", "Our DFT code, r²SCAN single point with band energies (22 atoms, 75 k-points, bands at 4 k-points): 12 s on 4 vCPUs (Intel Xeon).", "Our DFT code, r²SCAN DFPT Γ-point phonons, permittivity and Born charges with their ground state (22 atoms, 75 k-points, further k-points of its own for the field's response): 41 s on 16 vCPUs (AMD EPYC).", "pydefect, finite-size charge corrections, 11 runs: 3 to 4 s each on 4 vCPUs, summing to 35 s.", "Its runs, timed or not, include those on the perfect crystal, and any on an element, but not those behind its hull of competing phases."]}}